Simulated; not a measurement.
{"formula": "Cs2CuPuI6", "space_group": "C2/m", "property": "orbital make-up of the electronic states", "method": {"name": "r²SCAN+U (U = 1 eV on Pu), with Löwdin's projections of the states", "program": "dft", "known_error": "We haven't tested it with a U on an f shell, and without a U another choice of orbitals often changes a share by 10 to 60% of itself, and typically moves a centre by 0.1 eV, or by 0.3 for an early metal's d and 0.7 for a metal's p."}, "notes": ["The DFT code projects the states on free atoms' orbitals, made orthogonal by Löwdin's method, and our own script averages over energy, so counts and shares are approximate.", "A shell's centre is the mean energy of the middle 80% of its filled states, over all its element's atoms, and its marks are the means around their 10% and 90% points. Its count includes its share of the bonds, so a formally empty shell has one too.", "Energies are from the valence-band top, and states are counted down to −12 eV, or −17 for Cs 5p, Pu 6d and I 5p. A shell may have gaps between its marks, so its centre is a mean and needn't be a level. Weight in a distant band can pull a mark far out, and the centre too.", "The U lowers the filled states of the shell that it acts on and raises the empty ones, so these figures depend on its size.", "In reality the 5f states of Pu are much changed by spin–orbit coupling and by correlation, which are left out, so their figures are only a rough guide.", "The shares of the highest filled and the lowest empty state are means over any states that are degenerate with them. Those within 0.3 eV can differ, since a flatter band nearby can outweigh that state.", "The rest of the states lies in shells that aren't named, such as most elements' outer s, or in no orbital, as between the atoms. Most metals' empty p shells aren't projected on, so their neighbours' counts and shares take in part of that weight.", "The empty d shell of Cs isn't projected on, so the other atoms' shares take in part of that weight.", "The d shell of Pu is wide enough to take in part of the neighbours' states, so its weight in the filled states can be too high.", "These states are calculated without spin–orbit coupling, which would split Cs 5p and I 5p.", "The remaining notes are on the crystal's structure and ground state.", "r²SCAN binds monovalent Cu in halides too weakly against divalent Cu and the metal, by 0.3 to 0.5 eV for each Cu atom in our tests against measurement. So it makes the real CuCl, CuBr and CuI unstable, and halides with less Cu too stable.", "r²SCAN+U can choose the wrong magnetic order, or give one to a crystal that really has none."], "caution": "The crystal's structure or ground state is in some doubt; see the notes after the results.", "structure": {"cell": {"a": 14.156, "b": 8.635, "c": 7.344, "beta": 92.91}, "sites": [["Cs", "4i", 0.3519, 0, 0.2352], ["Cu", "2a", 0, 0, 0], ["Pu", "2c", 0, 0, 0.5], ["I", "4i", 0.1485, 0, 0.8311], ["I", "8j", 0.1066, 0.2561, 0.2999]], "relaxed_in": "r²SCAN+U (U = 1 eV on Pu)", "starting_structure": "a calculated one from the Alexandria database"}, "values": {"filled_shells": {"Cs 5p": {"electrons_per_atom": 6.0, "centre_eV": -8.26, "lower_mark_eV": -8.3, "upper_mark_eV": -8.2}, "Cu 3d": {"electrons_per_atom": 9.9, "centre_eV": -0.86, "lower_mark_eV": -2.3, "upper_mark_eV": -0.3}, "Pu 6d": {"electrons_per_atom": 2.1, "centre_eV": null, "lower_mark_eV": null, "upper_mark_eV": -1.6}, "Pu 5f": {"electrons_per_atom": 5.3, "centre_eV": -1.19, "lower_mark_eV": -2.1, "upper_mark_eV": -0.6}, "I 5p": {"electrons_per_atom": 5.4, "centre_eV": -2.01, "lower_mark_eV": -3.2, "upper_mark_eV": -0.8}}, "shares_within_0.3_eV_of_the_valence_band_top_percent": {"Cu 3d": 51, "I 5p": 39, "Pu 5f": 3, "Pu 6d": 1, "the rest": 6}, "shares_within_0.3_eV_of_the_conduction_band_bottom_percent": {"Pu 5f": 90, "I 5p": 8, "the rest": 1}, "shares_of_the_highest_filled_state_percent": {"Cu 3d": 49, "I 5p": 43, "Pu 5f": 2, "Pu 6d": 1, "the rest": 6}, "shares_of_the_lowest_empty_state_percent": {"Pu 5f": 92, "I 5p": 6, "the rest": 2}}, "ground_state": {"method": "r²SCAN+U", "program": "dft", "energy_above_hull_meV_per_atom": 24, "magnetic_order": "antiferromagnetic", "kind_of_order_is_decided_in_this_method": false}, "notes_on_the_results": {"notes": ["Part of Pu 6d lies far down, among the s bands, which pull its lower mark down to −12.1 eV, and can pull its centre too, which comes out at −4.01 eV, so neither is given as a value.", "The highest energy at which Cs 5p holds most of the states is −8.18 eV, and the next band begins 3.90 eV above that.", "The remaining notes are on the crystal's structure and ground state.", "The crystal's relaxation began in space group P-3m1 with 10 atoms in the primitive cell, and didn't keep that symmetry.", "The ground state's moments on plutonium are the spins alone, without the orbital moments that spin–orbit coupling brings. The real moments on plutonium, and their order, may be quite different, or they may vanish.", "The magnetic order is undecided, since the lowest states are too close to rank with confidence. The spins lie 7.3 Å or more apart and hardly couple, so they would be paramagnetic at all but the lowest temperatures.", "The electrons with a U may settle in several states, and this is the lowest that a search found in this cell. An order of f orbitals can distort a crystal far more here than it really does.", "The ground state's band edges weren't searched for again with spin–orbit coupling, so its gap with that may be too wide."]}, "run_times": {"this_property": ["r²SCAN+U single point with density of states (20 atoms, 36 k-points, 224-point k-mesh for the density of states, spin-polarised): 8.9 min on 16 vCPUs (Intel Xeon)."]}}